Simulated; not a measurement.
{"formula": "PuCl6", "space_group": "R-3", "property": "effective masses", "method": {"name": "r²SCAN+rVV10 without spin–orbit coupling or phonons, as the bare bands' conductivity masses, averaged over each edge's carriers at 300 K", "program": "The DFT code and BoltzTraP2 26.3.1", "known_error": "We have no test on magnets or on crystals of molecules or on bands as narrow as its electrons' and holes', whose masses depend strongly on the functional, and whose real carriers often hop as small polarons."}, "notes": ["A carrier's mass is the harmonic mean over directions.", "The distance to the next band is the least at one k-point, among the states within 0.1 eV of the edge.", "A density-of-states mass is that of one band with both spins which would hold as many carriers.", "The moments are held in their order, which a real crystal may have lost at 300 K. Another order, even of nearly the same energy, can halve or double a heavy mass.", "Values are capped at 50 mₑ. A heavier mass is only rough, and the interpolation's noise can make it far too light.", "In reality an actinide's 5f bands are much changed by spin–orbit coupling and by correlation, which are left out, so the figures for any edge that is made of them are only a rough guide.", "Coordinates of k are in the reciprocal axes of the conventional cell.", "The remaining notes are on the crystal's structure and ground state.", "A partly filled 5f shell has several states in r²SCAN, and a calculation can end in one that is up to 0.1 eV per atom above the lowest, with another gap and another ranking of the magnetic orders.", "r²SCAN puts the filled 5f levels of plutonium too high and the empty ones too low, so the real gap may be much wider than r²SCAN's, as it was by 1.5 to 2 eV in our tests of three dioxides.", "With spin–orbit coupling a gap in r²SCAN+rVV10 is usually too narrow, so it needn't be nearer the real one than the gap without.", "r²SCAN+rVV10 can choose the wrong magnetic order, or give one to a crystal that really has none."], "caution": "Some of these results are doubtful; see the notes after them.", "structure": {"cell": {"a": 6.248, "c": 17.337}, "sites": [["Pu", "3a", 0, 0, 0], ["Cl", "18f", -0.0047, 0.3163, 0.9175]], "relaxed_in": "r²SCAN+rVV10", "starting_structure": "a calculated one, made by putting other elements into a structure from the Materials Project or the Crystallography Open Database and relaxing it with the learned potential PET-OMat"}, "values": {"electron_mass_mₑ": 14, "electron_masses_by_direction_mₑ": {"in the ab plane": 22, "along c": 8.3}, "electron_density_of_states_mass_mₑ": 12, "effective_density_of_conduction_states_at_300_K_per_cm3": 1e+21, "conduction_bottom_at": "zone-boundary point k = (0, 0.5, 1)", "distance_to_the_next_conduction_band_of_its_spin_eV": 0.0, "distance_to_the_conduction_bottom_of_the_other_spin_eV": 0.95, "hole_mass_mₑ": 4.5, "hole_masses_by_direction_mₑ": {"in the ab plane": 3.0, "along c": "over 50"}, "hole_density_of_states_mass_mₑ": 7.2, "effective_density_of_valence_states_at_300_K_per_cm3": 4.9e+20, "valence_top_at": "near k = (0.34, 0.32, 0.18)", "distance_to_the_next_valence_band_of_its_spin_eV": 0.27, "distance_to_the_valence_top_of_the_other_spin_eV": 0.49}, "ground_state": {"method": "r²SCAN+rVV10", "program": "dft", "energy_above_hull_meV_per_atom": 157, "magnetic_order": "ferromagnetic", "kind_of_order_is_decided_in_this_method": false}, "notes_on_the_results": {"notes": ["Spin–orbit coupling, which is left out, takes much of r²SCAN+rVV10's gap, so the real masses may be far from these, and even several times lighter.", "Holes, whose edge lies at a point near k = (0.34, 0.32, 0.18): 3.01 mₑ in the ab plane and 170 along c, with a harmonic mean of 4.48. Their density-of-states mass, that of one band with both spins which would hold as many carriers as all their valleys do, is 7.24 mₑ. At the edge's own wavevector, the next band of its spin lies 0.36 eV lower. Among the states within 0.1 eV of the edge, that vertical distance falls to about 0.27 eV. The other spin's edge lies about 0.49 eV lower.", "HSE06 puts the conduction bottom at zone-boundary point k = (0.5, 0, 0.5), so the electrons' masses may differ from these.", "The gap of these bands, 0.63 eV, is well under HSE06's, 1.69, so their edges may be other states than the real ones, or have other shapes.", "The remaining notes are on the crystal's structure and ground state.", "The ground state's moments on plutonium are the spins alone, without the orbital moments that spin–orbit coupling brings. The real moments on plutonium, and their order, may be quite different, or they may vanish.", "The magnetic order is undecided, since the lowest states are too close to rank with confidence.", "The gap depends on the order: in r²SCAN+rVV10 and on the same k-points, another state, with opposed spins and no net moment, has a gap that is 0.08 eV wider."]}, "run_times": {"this_property": ["r²SCAN+rVV10 single point with band energies, 5 runs (7 atoms, 6×6×6 k-mesh, spin-polarised): from 24 s (bands at 1 k-point) to 50 s (bands at 320 k-points) on 16 vCPUs (Intel Xeon), summing to 2.9 min.", "BoltzTraP2, band interpolation and Boltzmann transport (7 atoms, 8 bands, 299 irreducible k-points): 8 s on 4 vCPUs (Intel Xeon).", "Together these used 47 vCPU-minutes."]}}